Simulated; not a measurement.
{"formula": "AgZn4Ga5", "space_group": "C2/m", "property": "plasma frequency and Fermi velocity", "method": {"name": "r²SCAN", "program": "The DFT code and BoltzTraP2 26.3.1", "known_error": "In our tests on 28 metals, its plasma frequencies missed the measured ones by 13% in the median and were mostly too high, most of all in the magnets Fe and FeSn, at 1.7 and 2.6 times the measured."}, "notes": ["BoltzTraP2 interpolated the bands from 7641 irreducible k-points. The sums over the Fermi surface are at 300 K, without spin–orbit coupling. The plasma frequency is Drude's, unscreened. All electrons are taken to have one mean free path λ, which isn't calculated. Correlations that make electrons heavier are left out."], "structure": {"cell": {"a": 13.373, "b": 3.897, "c": 7.544, "beta": 119.86}, "sites": [["Ag", "2a", 0, 0, 0], ["Zn", "4i", 0.1737, 0, 0.9215], ["Zn", "4i", 0.4819, 0, 0.2335], ["Ga", "2c", 0, 0, 0.5], ["Ga", "4i", 0.3273, 0, 0.4035], ["Ga", "4i", 0.324, 0, 0.7857]], "relaxed_in": "r²SCAN", "starting_structure": "a calculated one from the Alexandria database"}, "values": {"plasma_frequency_eV": 7.88, "rms_fermi_velocity_1e5_m_per_s": 11.4, "resistivity_times_mean_free_path_1e-16_ohm_m2": 9.59, "lowest_plasma_frequency_eV": 6.76, "highest_plasma_frequency_eV": 8.69, "resistivity_times_mean_free_path_along_best_axis_1e-16_ohm_m2": 8.23, "resistivity_times_mean_free_path_along_worst_axis_1e-16_ohm_m2": 12.2}, "ground_state": {"method": "r²SCAN", "program": "dft", "energy_above_hull_meV_per_atom": 118, "magnetic_order": "none"}, "notes_on_the_results": {"notes": ["The plasma frequency is 8.69 eV at 11° from the normal to the ab plane, 8.07 along b and 6.76 at 11° from a, with a root mean square of 7.88. On their own k-mesh, these sums have 0.31 states per eV and atom at the Fermi level.", "The resistivity times λ is 8.23 × 10⁻¹⁶ Ω m² at 8° from the normal to the ab plane, 9.14 along b and 12.2 at 8° from a, with a harmonic mean of 9.59."]}, "run_times": {"this_property": ["r²SCAN single point with band energies, 17 runs (10 atoms, 288 k-points): from 11 s (bands at 320 k-points) to 51 s (bands at 1,091 k-points) on 16 vCPUs, summing to 8.7 min.", "BoltzTraP2, band interpolation and Boltzmann transport, 4 runs (10 atoms, 8 bands): from 12 s (128 irreducible k-points) to 42 s (2,503 irreducible k-points) on 4 vCPUs (Intel Xeon), summing to 84 s.", "BoltzTraP2, band interpolation and Boltzmann transport (10 atoms, 8 bands, 7,641 irreducible k-points): 4.6 min on 32 vCPUs (AMD EPYC).", "Together these used 4.9 vCPU-hours."]}}